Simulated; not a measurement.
{"formula": "NaAgReCl6", "space_group": "P-31c", "property": "magnetic ground state among collinear orders", "method": {"name": "r²SCAN+rVV10", "program": "dft", "known_error": "On insulators without a U in our tests, it told rightly whether a magnet has a net moment or is an antiferromagnet in 124 of 135, missed measured ordered moments by 0.4 μB on average, and gave an order to 9 of 22 that really have none. Its competing phases and elements may have used any of our builds. Put on one zero, their energies agreed within 0.13 meV per atom in nine of ten, but about one magnetic run in fifty ended in another state."}, "notes": ["The moments are spins alone, and a site's is that within a sphere whose radius is about 0.4 of its atom's shortest bond. That holds only a third to three quarters of a 4d or 5d ion's spin.", "The values with spin–orbit coupling rest on a further run, with no atom moved and the spins started along c. All the others leave it out.", "Without a U, the gap in r²SCAN+rVV10 of a compound with moments on an open d shell can be several times too narrow.", "With spin–orbit coupling a gap in r²SCAN+rVV10 is usually too narrow, so it needn't be nearer the real one than the gap without.", "The magnetic orders were compared without spin–orbit coupling, which is strong on Re, and can change which is lowest."], "caution": "Some of these results are doubtful; see the notes after them.", "values": {"magnetic_order": "antiferromagnetic", "kind_of_order_is_decided_in_this_method": true, "net_moment_μB_per_formula_unit": 0.0, "site_moments_μB": {"Re": [1.8, -1.8], "Cl": [0.05, -0.05]}, "with_spin_orbit": {"sizes_of_spin_moments_μB": {"Re": 1.76}}, "without_it_on_the_same_k_points": {"sizes_of_spin_moments_μB": {"Re": 1.8}}, "list_of_orders": [{"order": "the ground state's order (spins opposed in 2/3 of the Re–Re pairs at 6.55 Å and 2/3 at 6.81 Å)", "energy_meV_per_magnetic_atom": -7.7}, {"order": "spins opposed in 2/3 of the Re–Re pairs at 6.55 Å and half at 6.81 Å", "energy_meV_per_magnetic_atom": -7.4}, {"order": "spins opposed in 2/3 of the Re–Re pairs at 6.55 Å and 1/3 at 6.81 Å", "energy_meV_per_magnetic_atom": -7.1}, {"order": "spins opposed in none of the Re–Re pairs at 6.55 Å and all at 6.81 Å", "energy_meV_per_magnetic_atom": -3.3}, {"order": "parallel spins", "energy_meV_per_magnetic_atom": 0}]}, "structure": {"cell": {"a": 6.547, "c": 11.329}, "sites": [["Na", "2c", "1/3", "2/3", 0.25], ["Ag", "2b", 0, 0, 0], ["Re", "2d", "2/3", "1/3", 0.25], ["Cl", "12i", 0.0398, 0.3716, 0.6284]], "relaxed_in": "r²SCAN+rVV10", "starting_structure": "a calculated one from the Alexandria database"}, "ground_state": {"method": "r²SCAN+rVV10", "program": "dft", "energy_above_hull_meV_per_atom": 22}, "notes_on_the_results": {"notes": ["By their coarse meshes of k-points, the list's energies can be several meV off.", "Spins are opposed in 2/3 of the Re–Re pairs at 6.55 Å and in 2/3 at 6.81 Å. The spins form alternating (110) layers, 3.3 Å apart. With its spins parallel, the net moment is 3.00 μB per formula unit, which counts the spin outside the spheres too.", "This is the lowest state found from seven collinear starts. The list's distances and energies, per Re, are from rougher runs with fewer k-points, on the structure relaxed from parallel spins. With the full k-points, and relaxed only where that promised a gain, this state lies 7.7 meV per Re below parallel spins. Relaxing this order promised next to no gain, so its structure is the one to which the parallel start relaxed. The list leaves out further states, from −1.7 up.", "The ground state's band edges weren't searched for again with spin–orbit coupling, so its gap with that may be too wide."]}}